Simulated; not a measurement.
{"formula": "Ca6RhSb2", "space_group": "P-62m", "property": "electric field gradients and quadrupole couplings", "method": {"name": "r²SCAN+rVV10", "program": "dft", "known_error": "In our tests on 74 crystals, none a known magnet or with a U, 83 quadrupole couplings lay typically 10% from the measured ones, but small ones can be far off, and in four salts with nearly degenerate d orbitals Fe's Mössbauer splittings were mostly 1.6 to 3 times too large."}, "notes": ["The gradients are for atoms at rest. Vzz is the tensor's principal value of largest size. A coupling is the size of eQVzz/h, for the isotope's tabulated quadrupole moment Q (Stone, IAEA, INDC(NDS)-0833, 2021). A site's number counts its element's sites in the structure's order.", "Spin–orbit coupling is left out, which can move the gradients at and beside Sb. In our tests it moved some heavy elements' by next to nothing, and Bi's in Bi₂Se₃ by over half.", "The gradients are those of the magnetic state, whose order, uneven filling of the orbitals or slight distortion can give a site a gradient or an asymmetry that the structure's symmetry forbids. Where it makes a site's atoms differ, the largest is given. An NQR line leaves out the hyperfine field of that order, which would split it.", "The remaining notes are on the crystal's structure and ground state.", "r²SCAN+rVV10 can give a metal moments that are too large, or that the real one lacks, and can choose the wrong order."], "caution": "Some of these results are doubtful; see the notes after them.", "structure": {"cell": {"a": 8.207, "c": 4.481}, "sites": [["Ca", "3f", 0.406, 0, 0], ["Ca", "3g", 0.7589, 0, 0.5], ["Rh", "1a", 0, 0, 0], ["Sb", "2d", "1/3", "2/3", 0.5]], "relaxed_in": "r²SCAN+rVV10", "starting_structure": "a calculated one from the Alexandria database"}, "values": {"sites": {"Ca1": {"Vzz_1e21_V_per_m2": -0.41, "asymmetry": 0.27, "isotope": "43Ca", "quadrupole_coupling_size_MHz": 0.401, "highest_NQR_line_MHz": 0.085}, "Ca2": {"Vzz_1e21_V_per_m2": 1.45, "asymmetry": 0.63, "isotope": "43Ca", "quadrupole_coupling_size_MHz": 1.43, "highest_NQR_line_MHz": 0.293}, "Rh": {"Vzz_1e21_V_per_m2": 3.94, "asymmetry": 0.0}, "Sb": {"Vzz_1e21_V_per_m2": -1.54, "asymmetry": 0.0, "Vzz_axis": "along c", "isotope": "121Sb", "quadrupole_coupling_size_MHz": 20.2, "highest_NQR_line_MHz": 6.07}}}, "ground_state": {"method": "r²SCAN+rVV10", "program": "dft", "energy_above_hull_meV_per_atom": 38, "magnetic_order": "ferromagnetic"}, "notes_on_the_results": {"notes": ["By Löwdin's projections, Sb's p orbital along the axis of Vzz holds 1.44 electrons, and the two across it 1.42 each on average. These counts move charge from anions to cations, so they compare only between sites with like neighbours, and to about 0.03 electron. In our tests an imbalance of under 0.2 electron followed the gradient poorly.", "At Ca1, Ca2 and Rh, a coarser mesh of k-points may change the gradient by up to a quarter, or by 0.04 × 10²¹ V/m² where it is small."]}, "run_times": {"this_property": ["r²SCAN+rVV10 single point with electric field gradients, 2 runs (9 atoms, spin-polarised): 79 s (896 k-points) and 2.1 min (1,800 k-points) on 16 vCPUs (AMD EPYC).", "r²SCAN+rVV10 single point (9 atoms, 432 k-points, spin-polarised): 55 s on 16 vCPUs (AMD EPYC).", "Together these used 69 vCPU-minutes."]}}